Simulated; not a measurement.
{"formula": "Sr12Al14O33", "space_group": "I-4", "property": "infrared spectrum", "method": {"name": "r²SCAN, from the harmonic vibrations at Γ and the Born charges", "program": "dft", "known_error": "In our tests of r²SCAN on 200 measured infrared and Raman lines of 41 crystals, half of the frequencies were within 1.6% and nine in ten within 7%, soft ones worst, but no intensity was compared with a measurement."}, "notes": ["By symmetry, the optical modes are 41A, seen in Raman spectra alone; and 43B + 45E, seen in both Raman and infrared spectra.", "Only a few kinds of bond are examined in naming a mode's motion, so it may also stretch others.", "An imaginary frequency means that in r²SCAN the crystal would distort along that vibration.", "The lines are at their harmonic, transverse frequencies, and a negative one is imaginary. Stability away from Γ wasn't calculated. Intensities are areas, averaged over directions and for a mole of the formula as it's written. A relative one has the largest as 100, and is null where symmetry forbids the line. Brackets give the direction of the field that is absorbed. Only the main shares of the kinetic energy are given.", "The remaining notes are on the crystal's structure and ground state.", "The gap in r²SCAN is typically 20 to 30% too narrow, by our tests."], "values": {"infrared_active_lines": 88, "strongest_line_cm-1": null, "as_calculated_for_the_unstable_structure": {"strongest_line_cm-1": 812, "its_intensity_km_per_mol": 3657, "total_intensity_km_per_mol": 34194, "highest_polar_longitudinal_frequency_cm-1": 914, "lines": [{"frequency_cm-1": -35, "symmetry": "E (⊥ c)", "relative_intensity": 13, "raman_active": true, "kinetic_energy": "O 61%, Sr 38%"}, {"frequency_cm-1": 32, "symmetry": "B (∥ c)", "relative_intensity": 0, "raman_active": true, "kinetic_energy": "Sr 83%"}, {"frequency_cm-1": 60, "symmetry": "E (⊥ c)", "relative_intensity": 2, "raman_active": true, "kinetic_energy": "O 50%, Sr 43%"}, {"frequency_cm-1": 67, "symmetry": "A", "relative_intensity": null, "raman_active": true, "kinetic_energy": "Sr 66%, O 25%"}, {"frequency_cm-1": 89, "symmetry": "E (⊥ c)", "relative_intensity": 2, "raman_active": true, "kinetic_energy": "Sr 71%, O 24%"}, {"frequency_cm-1": 95, "symmetry": "B (∥ c)", "relative_intensity": 1, "raman_active": true, "kinetic_energy": "Sr 83%"}, {"frequency_cm-1": 102, "symmetry": "A", "relative_intensity": null, "raman_active": true, "kinetic_energy": "Sr 88%"}, {"frequency_cm-1": 107, "symmetry": "E (⊥ c)", "relative_intensity": 3, "raman_active": true, "kinetic_energy": "Sr 57%, O 33%"}, {"frequency_cm-1": 108, "symmetry": "A", "relative_intensity": null, "raman_active": true, "kinetic_energy": "Sr 89%"}, {"frequency_cm-1": 111, "symmetry": "B (∥ c)", "relative_intensity": 0, "raman_active": true, "kinetic_energy": "Sr 89%"}, {"frequency_cm-1": 113, "symmetry": "A", "relative_intensity": null, "raman_active": true, "kinetic_energy": "Sr 82%"}, {"frequency_cm-1": 115, "symmetry": "E (⊥ c)", "relative_intensity": 0, "raman_active": true, "kinetic_energy": "Sr 73%, O 18%"}, {"frequency_cm-1": 119, "symmetry": "B (∥ c)", "relative_intensity": 1, "raman_active": true, "kinetic_energy": "Sr 85%"}, {"frequency_cm-1": 119, "symmetry": "E (⊥ c)", "relative_intensity": 0, "raman_active": true, "kinetic_energy": "Sr 83%"}, {"frequency_cm-1": 122, "symmetry": "B (∥ c)", "relative_intensity": 0, "raman_active": true, "kinetic_energy": "Sr 73%, O 17%"}, {"frequency_cm-1": 125, "symmetry": "E (⊥ c)", "relative_intensity": 0, "raman_active": true, "kinetic_energy": "Sr 82%"}, {"frequency_cm-1": 129, "symmetry": "A", "relative_intensity": null, "raman_active": true, "kinetic_energy": "Sr 92%"}, {"frequency_cm-1": 130, "symmetry": "B (∥ c)", "relative_intensity": 0, "raman_active": true, "kinetic_energy": "Sr 89%"}, {"frequency_cm-1": 132, "symmetry": "E (⊥ c)", "relative_intensity": 0, "raman_active": true, "kinetic_energy": "Sr 60%, O 28%"}, {"frequency_cm-1": 134, "symmetry": "A", "relative_intensity": null, "raman_active": true, "kinetic_energy": "Sr 65%, O 23%"}, {"frequency_cm-1": 139, "symmetry": "B (∥ c)", "relative_intensity": 5, "raman_active": true, "kinetic_energy": "O 50%, Sr 29%, Al 21%"}, {"frequency_cm-1": 146, "symmetry": "A", "relative_intensity": null, "raman_active": true, "kinetic_energy": "Sr 75%, O 16%"}, {"frequency_cm-1": 149, "symmetry": "E (⊥ c)", "relative_intensity": 3, "raman_active": true, "kinetic_energy": "Sr 64%, O 26%"}, {"frequency_cm-1": 164, "symmetry": "B (∥ c)", "relative_intensity": 4, "raman_active": true, "kinetic_energy": "O 45%, Al 29%, Sr 27%"}, {"frequency_cm-1": 164, "symmetry": "A", "relative_intensity": null, "raman_active": true, "kinetic_energy": "Sr 78%, O 17%"}, {"frequency_cm-1": 165, "symmetry": "E (⊥ c)", "relative_intensity": 0, "raman_active": true, "kinetic_energy": "Sr 78%, O 15%"}, {"frequency_cm-1": 175, "symmetry": "E (⊥ c)", "relative_intensity": 20, "raman_active": true, "kinetic_energy": "O 43%, Sr 32%, Al 25%"}, {"frequency_cm-1": 180, "symmetry": "A", "relative_intensity": null, "raman_active": true, "kinetic_energy": "O 57%, Sr 29%"}, {"frequency_cm-1": 180, "symmetry": "E (⊥ c)", "relative_intensity": 9, "raman_active": true, "kinetic_energy": "O 47%, Sr 33%, Al 20%"}, {"frequency_cm-1": 195, "symmetry": "E (⊥ c)", "relative_intensity": 10, "raman_active": true, "kinetic_energy": "Sr 76%, O 17%"}, {"frequency_cm-1": 195, "symmetry": "B (∥ c)", "relative_intensity": 0, "raman_active": true, "kinetic_energy": "Sr 87%"}, {"frequency_cm-1": 199, "symmetry": "A", "relative_intensity": null, "raman_active": true, "kinetic_energy": "O 41%, Sr 32%, Al 28%"}, {"frequency_cm-1": 201, "symmetry": "E (⊥ c)", "relative_intensity": 4, "raman_active": true, "kinetic_energy": "O 49%, Sr 37%"}, {"frequency_cm-1": 202, "symmetry": "B (∥ c)", "relative_intensity": 9, "raman_active": true, "kinetic_energy": "O 40%, Al 33%, Sr 27%"}, {"frequency_cm-1": 211, "symmetry": "B (∥ c)", "relative_intensity": 1, "raman_active": true, "kinetic_energy": "O 76%, Al 19%"}, {"frequency_cm-1": 211, "symmetry": "A", "relative_intensity": null, "raman_active": true, "kinetic_energy": "O 62%, Al 21%, Sr 18%"}, {"frequency_cm-1": 214, "symmetry": "E (⊥ c)", "relative_intensity": 10, "raman_active": true, "kinetic_energy": "O 60%, Al 22%, Sr 18%"}, {"frequency_cm-1": 223, "symmetry": "A", "relative_intensity": null, "raman_active": true, "kinetic_energy": "O 53%, Al 29%, Sr 18%"}, {"frequency_cm-1": 225, "symmetry": "E (⊥ c)", "relative_intensity": 0, "raman_active": true, "kinetic_energy": "O 59%, Sr 26%, Al 16%"}, {"frequency_cm-1": 230, "symmetry": "A", "relative_intensity": null, "raman_active": true, "kinetic_energy": "O 75%"}, {"frequency_cm-1": 233, "symmetry": "B (∥ c)", "relative_intensity": 0, "raman_active": true, "kinetic_energy": "O 73%"}, {"frequency_cm-1": 242, "symmetry": "A", "relative_intensity": null, "raman_active": true, "kinetic_energy": "O 72%, Al 18%"}, {"frequency_cm-1": 244, "symmetry": "B (∥ c)", "relative_intensity": 2, "raman_active": true, "kinetic_energy": "O 70%, Al 17%"}, {"frequency_cm-1": 245, "symmetry": "E (⊥ c)", "relative_intensity": 6, "raman_active": true, "kinetic_energy": "O 76%, Sr 17%"}, {"frequency_cm-1": 248, "symmetry": "A", "relative_intensity": null, "raman_active": true, "kinetic_energy": "O 72%"}, {"frequency_cm-1": 249, "symmetry": "E (⊥ c)", "relative_intensity": 0, "raman_active": true, "kinetic_energy": "O 74%, Sr 16%"}, {"frequency_cm-1": 253, "symmetry": "B (∥ c)", "relative_intensity": 2, "raman_active": true, "kinetic_energy": "O 71%, Al 22%"}, {"frequency_cm-1": 254, "symmetry": "B (∥ c)", "relative_intensity": 2, "raman_active": true, "kinetic_energy": "O 71%, Al 23%"}, {"frequency_cm-1": 260, "symmetry": "E (⊥ c)", "relative_intensity": 0, "raman_active": true, "kinetic_energy": "O 70%, Al 24%"}, {"frequency_cm-1": 269, "symmetry": "A", "relative_intensity": null, "raman_active": true, "kinetic_energy": "O 76%, Al 22%"}, {"frequency_cm-1": 272, "symmetry": "B (∥ c)", "relative_intensity": 0, "raman_active": true, "kinetic_energy": "O 72%, Al 24%"}, {"frequency_cm-1": 283, "symmetry": "A", "relative_intensity": null, "raman_active": true, "kinetic_energy": "O 80%"}, {"frequency_cm-1": 286, "symmetry": "A", "relative_intensity": null, "raman_active": true, "kinetic_energy": "O 88%"}, {"frequency_cm-1": 288, "symmetry": "E (⊥ c)", "relative_intensity": 0, "raman_active": true, "kinetic_energy": "O 78%, Al 16%"}, {"frequency_cm-1": 291, "symmetry": "B (∥ c)", "relative_intensity": 0, "raman_active": true, "kinetic_energy": "O 77%, Al 19%"}, {"frequency_cm-1": 299, "symmetry": "E (⊥ c)", "relative_intensity": 0, "raman_active": true, "kinetic_energy": "O 75%, Al 21%"}, {"frequency_cm-1": 307, "symmetry": "A", "relative_intensity": null, "raman_active": true, "kinetic_energy": "O 81%, Al 17%"}, {"frequency_cm-1": 309, "symmetry": "B (∥ c)", "relative_intensity": 1, "raman_active": true, "kinetic_energy": "O 79%, Al 18%"}, {"frequency_cm-1": 311, "symmetry": "E (⊥ c)", "relative_intensity": 13, "raman_active": true, "kinetic_energy": "O 72%, Al 24%"}, {"frequency_cm-1": 317, "symmetry": "A", "relative_intensity": null, "raman_active": true, "kinetic_energy": "O 67%, Al 28%"}, {"frequency_cm-1": 318, "symmetry": "B (∥ c)", "relative_intensity": 2, "raman_active": true, "kinetic_energy": "O 82%, Al 16%"}, {"frequency_cm-1": 318, "symmetry": "E (⊥ c)", "relative_intensity": 14, "raman_active": true, "kinetic_energy": "O 65%, Al 31%"}, {"frequency_cm-1": 328, "symmetry": "B (∥ c)", "relative_intensity": 12, "raman_active": true, "kinetic_energy": "O 80%, Al 16%"}, {"frequency_cm-1": 330, "symmetry": "E (⊥ c)", "relative_intensity": 5, "raman_active": true, "kinetic_energy": "O 77%, Al 19%"}, {"frequency_cm-1": 337, "symmetry": "A", "relative_intensity": null, "raman_active": true, "kinetic_energy": "O 84%"}, {"frequency_cm-1": 348, "symmetry": "B (∥ c)", "relative_intensity": 8, "raman_active": true, "kinetic_energy": "O 77%, Al 22%"}, {"frequency_cm-1": 355, "symmetry": "E (⊥ c)", "relative_intensity": 2, "raman_active": true, "kinetic_energy": "O 71%, Al 28%"}, {"frequency_cm-1": 358, "symmetry": "A", "relative_intensity": null, "raman_active": true, "kinetic_energy": "O 74%, Al 24%"}, {"frequency_cm-1": 366, "symmetry": "E (⊥ c)", "relative_intensity": 0, "raman_active": true, "kinetic_energy": "O 67%, Al 32%"}, {"frequency_cm-1": 375, "symmetry": "A", "relative_intensity": null, "raman_active": true, "kinetic_energy": "O 85%"}, {"frequency_cm-1": 380, "symmetry": "B (∥ c)", "relative_intensity": 13, "raman_active": true, "kinetic_energy": "O 66%, Al 33%"}, {"frequency_cm-1": 387, "symmetry": "B (∥ c)", "relative_intensity": 6, "raman_active": true, "kinetic_energy": "O 83%, Al 16%"}, {"frequency_cm-1": 392, "symmetry": "E (⊥ c)", "relative_intensity": 0, "raman_active": true, "kinetic_energy": "O 87%"}, {"frequency_cm-1": 396, "symmetry": "A", "relative_intensity": null, "raman_active": true, "kinetic_energy": "O 79%, Al 21%"}, {"frequency_cm-1": 399, "symmetry": "E (⊥ c)", "relative_intensity": 19, "raman_active": true, "kinetic_energy": "O 69%, Al 30%"}, {"frequency_cm-1": 400, "symmetry": "B (∥ c)", "relative_intensity": 10, "raman_active": true, "kinetic_energy": "O 64%, Al 35%"}, {"frequency_cm-1": 401, "symmetry": "A", "relative_intensity": null, "raman_active": true, "kinetic_energy": "O 81%, Al 19%"}, {"frequency_cm-1": 405, "symmetry": "B (∥ c)", "relative_intensity": 10, "raman_active": true, "kinetic_energy": "O 73%, Al 26%"}, {"frequency_cm-1": 410, "symmetry": "A", "relative_intensity": null, "raman_active": true, "kinetic_energy": "O 81%, Al 18%"}, {"frequency_cm-1": 411, "symmetry": "E (⊥ c)", "relative_intensity": 36, "raman_active": true, "kinetic_energy": "O 74%, Al 25%"}, {"frequency_cm-1": 413, "symmetry": "B (∥ c)", "relative_intensity": 5, "raman_active": true, "kinetic_energy": "O 77%, Al 23%"}, {"frequency_cm-1": 414, "symmetry": "E (⊥ c)", "relative_intensity": 18, "raman_active": true, "kinetic_energy": "O 81%, Al 18%"}, {"frequency_cm-1": 417, "symmetry": "A", "relative_intensity": null, "raman_active": true, "kinetic_energy": "O 82%, Al 17%"}, {"frequency_cm-1": 418, "symmetry": "B (∥ c)", "relative_intensity": 0, "raman_active": true, "kinetic_energy": "O 89%"}, {"frequency_cm-1": 436, "symmetry": "B (∥ c)", "relative_intensity": 27, "raman_active": true, "kinetic_energy": "O 68%, Al 31%"}, {"frequency_cm-1": 445, "symmetry": "E (⊥ c)", "relative_intensity": 58, "raman_active": true, "kinetic_energy": "O 69%, Al 30%"}, {"frequency_cm-1": 484, "symmetry": "A", "relative_intensity": null, "raman_active": true, "kinetic_energy": "O 63%, Al 35%"}, {"frequency_cm-1": 486, "symmetry": "B (∥ c)", "relative_intensity": 12, "raman_active": true, "kinetic_energy": "O 69%, Al 28%"}, {"frequency_cm-1": 486, "symmetry": "E (⊥ c)", "relative_intensity": 0, "raman_active": true, "kinetic_energy": "O 59%, Al 39%"}, {"frequency_cm-1": 498, "symmetry": "A", "relative_intensity": null, "raman_active": true, "kinetic_energy": "O 67%, Al 32%"}, {"frequency_cm-1": 511, "symmetry": "A", "relative_intensity": null, "raman_active": true, "kinetic_energy": "O 60%, Al 39%"}, {"frequency_cm-1": 518, "symmetry": "B (∥ c)", "relative_intensity": 9, "raman_active": true, "kinetic_energy": "O 69%, Al 29%"}, {"frequency_cm-1": 544, "symmetry": "B (∥ c)", "relative_intensity": 5, "raman_active": true, "kinetic_energy": "O 59%, Al 41%"}, {"frequency_cm-1": 544, "symmetry": "E (⊥ c)", "relative_intensity": 26, "raman_active": true, "kinetic_energy": "O 54%, Al 46%"}, {"frequency_cm-1": 549, "symmetry": "A", "relative_intensity": null, "raman_active": true, "kinetic_energy": "Al 64%, O 36%"}, {"frequency_cm-1": 557, "symmetry": "E (⊥ c)", "relative_intensity": 0, "raman_active": true, "kinetic_energy": "Al 62%, O 37%"}, {"frequency_cm-1": 567, "symmetry": "B (∥ c)", "relative_intensity": 0, "raman_active": true, "kinetic_energy": "O 50%, Al 49%"}, {"frequency_cm-1": 578, "symmetry": "B (∥ c)", "relative_intensity": 3, "raman_active": true, "kinetic_energy": "Al 69%, O 30%"}, {"frequency_cm-1": 580, "symmetry": "E (⊥ c)", "relative_intensity": 7, "raman_active": true, "kinetic_energy": "Al 77%, O 23%", "motion": "stretches Al–O"}, {"frequency_cm-1": 599, "symmetry": "E (⊥ c)", "relative_intensity": 3, "raman_active": true, "kinetic_energy": "Al 72%, O 28%", "motion": "stretches Al–O"}, {"frequency_cm-1": 600, "symmetry": "B (∥ c)", "relative_intensity": 0, "raman_active": true, "kinetic_energy": "Al 67%, O 33%", "motion": "stretches Al–O"}, {"frequency_cm-1": 606, "symmetry": "A", "relative_intensity": null, "raman_active": true, "kinetic_energy": "Al 72%, O 28%", "motion": "stretches Al–O"}, {"frequency_cm-1": 612, "symmetry": "B (∥ c)", "relative_intensity": 0, "raman_active": true, "kinetic_energy": "Al 75%, O 25%", "motion": "stretches Al–O"}, {"frequency_cm-1": 616, "symmetry": "E (⊥ c)", "relative_intensity": 0, "raman_active": true, "kinetic_energy": "Al 73%, O 27%", "motion": "stretches Al–O"}, {"frequency_cm-1": 619, "symmetry": "A", "relative_intensity": null, "raman_active": true, "kinetic_energy": "Al 72%, O 28%", "motion": "stretches Al–O"}, {"frequency_cm-1": 780, "symmetry": "A", "relative_intensity": null, "raman_active": true, "kinetic_energy": "O 71%, Al 29%", "motion": "stretches Al–O"}, {"frequency_cm-1": 784, "symmetry": "E (⊥ c)", "relative_intensity": 65, "raman_active": true, "kinetic_energy": "O 60%, Al 40%", "motion": "stretches Al–O"}, {"frequency_cm-1": 786, "symmetry": "B (∥ c)", "relative_intensity": 35, "raman_active": true, "kinetic_energy": "O 59%, Al 40%", "motion": "stretches Al–O"}, {"frequency_cm-1": 794, "symmetry": "E (⊥ c)", "relative_intensity": 31, "raman_active": true, "kinetic_energy": "O 75%, Al 25%", "motion": "stretches Al–O"}, {"frequency_cm-1": 797, "symmetry": "B (∥ c)", "relative_intensity": 37, "raman_active": true, "kinetic_energy": "O 76%, Al 24%", "motion": "stretches Al–O"}, {"frequency_cm-1": 802, "symmetry": "A", "relative_intensity": null, "raman_active": true, "kinetic_energy": "O 75%, Al 25%", "motion": "stretches Al–O"}, {"frequency_cm-1": 807, "symmetry": "A", "relative_intensity": null, "raman_active": true, "kinetic_energy": "O 63%, Al 37%", "motion": "stretches Al–O"}, {"frequency_cm-1": 809, "symmetry": "E (⊥ c)", "relative_intensity": 74, "raman_active": true, "kinetic_energy": "O 72%, Al 28%", "motion": "stretches Al–O"}, {"frequency_cm-1": 812, "symmetry": "E (⊥ c)", "relative_intensity": 100, "raman_active": true, "kinetic_energy": "O 68%, Al 32%", "motion": "stretches Al–O"}, {"frequency_cm-1": 819, "symmetry": "B (∥ c)", "relative_intensity": 62, "raman_active": true, "kinetic_energy": "O 74%, Al 26%", "motion": "stretches Al–O"}, {"frequency_cm-1": 828, "symmetry": "A", "relative_intensity": null, "raman_active": true, "kinetic_energy": "O 74%, Al 26%", "motion": "stretches Al–O"}, {"frequency_cm-1": 836, "symmetry": "E (⊥ c)", "relative_intensity": 49, "raman_active": true, "kinetic_energy": "O 74%, Al 26%", "motion": "stretches Al–O"}, {"frequency_cm-1": 839, "symmetry": "B (∥ c)", "relative_intensity": 23, "raman_active": true, "kinetic_energy": "O 75%, Al 25%", "motion": "stretches Al–O"}, {"frequency_cm-1": 847, "symmetry": "B (∥ c)", "relative_intensity": 2, "raman_active": true, "kinetic_energy": "O 56%, Al 44%", "motion": "stretches Al–O"}, {"frequency_cm-1": 857, "symmetry": "A", "relative_intensity": null, "raman_active": true, "kinetic_energy": "O 79%, Al 20%", "motion": "stretches Al–O"}, {"frequency_cm-1": 871, "symmetry": "E (⊥ c)", "relative_intensity": 6, "raman_active": true, "kinetic_energy": "O 77%, Al 23%", "motion": "stretches Al–O"}, {"frequency_cm-1": 875, "symmetry": "A", "relative_intensity": null, "raman_active": true, "kinetic_energy": "O 84%, Al 16%", "motion": "stretches Al–O"}, {"frequency_cm-1": 877, "symmetry": "A", "relative_intensity": null, "raman_active": true, "kinetic_energy": "O 85%", "motion": "stretches Al–O"}, {"frequency_cm-1": 878, "symmetry": "B (∥ c)", "relative_intensity": 3, "raman_active": true, "kinetic_energy": "O 83%, Al 17%", "motion": "stretches Al–O"}, {"frequency_cm-1": 881, "symmetry": "E (⊥ c)", "relative_intensity": 1, "raman_active": true, "kinetic_energy": "O 82%, Al 18%", "motion": "stretches Al–O"}, {"frequency_cm-1": 900, "symmetry": "B (∥ c)", "relative_intensity": 0, "raman_active": true, "kinetic_energy": "O 76%, Al 24%", "motion": "stretches Al–O"}, {"frequency_cm-1": 905, "symmetry": "B (∥ c)", "relative_intensity": 0, "raman_active": true, "kinetic_energy": "O 79%, Al 21%", "motion": "stretches Al–O"}, {"frequency_cm-1": 908, "symmetry": "E (⊥ c)", "relative_intensity": 5, "raman_active": true, "kinetic_energy": "O 78%, Al 22%", "motion": "stretches Al–O"}, {"frequency_cm-1": 916, "symmetry": "A", "relative_intensity": null, "raman_active": true, "kinetic_energy": "O 83%, Al 17%", "motion": "stretches Al–O"}]}}, "structure": {"cell": {"a": 12.345, "c": 12.265}, "sites": [["Sr", "4e", 0, 0, 0.3147], ["Sr", "4f", 0, 0.5, 0.5199], ["Sr", "8g", 0.1054, 0.2427, 0.1176], ["Sr", "8g", 0.1392, 0.7598, 0.6214], ["Al", "2a", 0, 0, 0], ["Al", "2c", 0, 0.5, 0.25], ["Al", "8g", 0.0127, 0.766, 0.8553], ["Al", "8g", 0.0187, 0.7299, 0.3889], ["Al", "8g", 0.1269, 0.2514, 0.6236], ["O", "2b", 0, 0, 0.5], ["O", "8g", 0.0366, 0.2044, 0.7231], ["O", "8g", 0.0415, 0.2977, 0.5182], ["O", "8g", 0.0412, 0.8902, 0.9193], ["O", "8g", 0.0513, 0.598, 0.34], ["O", "8g", 0.0701, 0.3182, 0.9314], ["O", "8g", 0.0631, 0.1957, 0.3035], ["O", "8g", 0.1439, 0.7114, 0.8285], ["O", "8g", 0.1511, 0.7805, 0.4169]], "relaxed_in": "r²SCAN", "starting_structure": "a calculated one from the Materials Project"}, "ground_state": {"method": "r²SCAN", "program": "dft", "energy_above_hull_meV_per_atom": 18, "magnetic_order": "none"}, "notes_on_the_results": {"notes": ["No line or strength counts as a value, since the structure is unstable.", "The Born charges, as means over directions and each element's atoms, are 2.32 for Sr, 2.48 for Al and −1.89 for O. A line's dipole needn't follow from the mean Born charges, since their principal values run from 1.90 to 2.90 for Sr and from −3.16 to −1.41 for O."]}, "run_times": {"this_property": ["r²SCAN DFPT Γ-point phonons, permittivity and Born charges with their ground state (59 atoms, 3×3×3 k-mesh, further k-points of its own for the field's response): 15 s on one H100 GPU."]}}